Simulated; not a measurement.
{"formula": "YbCd(OH)2Br2", "space_group": "P3m1", "property": "optical response and colour of a metal", "method": {"name": "r²SCAN+rVV10", "program": "dft", "known_error": "In our tests on 21 metals, its reflectance near 633 nm missed the measured one by 4 percentage points in the median, but by 19 to 28 in copper, TiN and AuAl₂, and in an earlier test by 38 in VN."}, "notes": ["The spectrum is that of independent particles, without local fields or spin–orbit coupling. The free electrons' damping isn't calculated, but taken as 0.1 eV. The transitions between bands are smeared by 0.1 eV, and their lifetimes, which would smooth peaks and dips, are left out.", "A reflectance is a flat surface's at normal incidence, and the colour is that of its mirror reflection in daylight. They and ε are means over polarisations. The film is free-standing and has that mean ε, and the sunlight is AM1.5G. The sphere is far smaller than the wavelength, and a value for a range is a mean over photon energy.", "These are the figures of the magnetic order that is given, and can change much with that order. The plasma energy and colour can be far off if the moments are false. Correlation, which makes the electrons of a narrow f band heavier, is left out, so the real plasma energies are probably lower. Local fields would change ε most for light polarised perpendicular to its layers. r²SCAN+rVV10 misplaces the f levels of Yb, so the transitions from or to them are unreliable.", "The lowest plasmon is taken as the first energy at which ε₁ rises through zero with an ε₂ under 2, or under 5 if that zero is sharp. The strongest peak of energy loss can lie far higher.", "The remaining notes are on the crystal's structure and ground state.", "r²SCAN binds trivalent Yb too weakly, by about 0.6 eV for each Yb atom beyond its usual error, and divalent YbCl₂ by 0.4, in our tests against measurement.", "r²SCAN+rVV10 can give a metal moments that are too large, or that the real one lacks, and can choose the wrong order."], "caution": "The crystal's structure or ground state is in some doubt; see the notes after the results.", "values": {"unscreened_plasma_energy_of_free_electrons_eV": 0.94, "least_unscreened_plasma_energy_over_polarisations_eV": 0.28, "polarisation_of_plasmon_and_onset": "across c", "lowest_plasmon_eV": 0.85, "interband_onset_eV": null, "width_of_clear_window_above_plasmon_eV": 0.0, "reflectance_percent": {"450 nm": 11, "550 nm": 12, "633 nm": 12, "650 nm": 11}, "permittivity_at_633_nm": {"ε1": 4.0, "ε2": 0.71}, "interband_ε2": {"0.5 eV": 8.1, "0.75 eV": 2.2, "1 eV": 1.1, "1.25 eV": 0.77, "1.5 eV": 0.6, "2 eV": 0.83, "3 eV": 0.91, "5 eV": 1.0}, "colour_CIELAB": {"L*": 41, "a*": -1, "b*": 2, "C*": 2}, "sunlight_absorbed_by_an_opaque_piece_percent": 88, "daylight_through_a_10_nm_film_percent": 88, "width_of_hyperbolic_range_eV": 0.0, "absorption_of_a_small_sphere_in_water_um2_per_um3": {"400 to 700 nm": 4.8, "700 to 1350 nm": 2.8}, "mean_interband_ε2_from_800_to_2500_nm": 1.8}, "structure": {"cell": {"a": 3.852, "c": 10.352}, "sites": [["Yb", "1a", 0, 0, 0], ["Cd", "1b", "1/3", "2/3", 0.4886], ["O", "1c", "2/3", "1/3", 0.0622], ["O", "1c", "2/3", "1/3", 0.5482], ["H", "1c", "2/3", "1/3", 0.1561], ["H", "1c", "2/3", "1/3", 0.642], ["Br", "1a", 0, 0, 0.3004], ["Br", "1b", "1/3", "2/3", 0.8124]], "relaxed_in": "r²SCAN+rVV10", "starting_structure": "a calculated one from the Open Quantum Materials Database"}, "ground_state": {"method": "r²SCAN+rVV10", "program": "dft", "energy_above_hull_meV_per_atom": 67, "magnetic_order": "ferromagnetic", "kind_of_order_is_decided_in_this_method": false}, "notes_on_the_results": {"notes": ["The free electrons' plasma energy is 0.94 eV (1.1 across c and 0.3 along c). The plasmon is given for light polarised across c, where the crystal conducts best. With the transitions between bands, the lowest plasmon lies at 0.85 eV, where that polarisation's ε₁ rises through zero and ε₂, with the free electrons' part, is 1.6. By axis, the lowest plasmons are: 0.85 eV across c and none under 8 eV along c.", "Up to 8 eV, the mean ε₂ of the transitions between bands has local peaks of 1.3 at 2.7 eV, 0.87 at 4.3 eV, 2.7 at 5.8 eV and 5.8 at 6.9 eV. For light polarised across c, the ε₂ of the transitions between bands is already over 1 at 0.3 eV, the lowest energy that is looked at, so no onset is given. But it falls under 1 higher up. Counting only energies below 5 eV, it stays there longest from 2.99 eV, and that stretch ends at 4.94 eV. It is over 1 at the plasmon, so no clear window, in which it would stay under 1, opens there.", "At 633 nm, depending on the polarisation, it reflects 9% across c and 16% along c, a contrast of 7 points.", "Between 0.5 and 5 eV, a small sphere of it in water absorbs with its most prominent peak at 0.68 eV, where its cross-section for each volume is 16 μm² per μm³ and ε is −2.4 + 3.0i for the polarisation that absorbs most. The sphere's plasmon needs ε₁ near −3.5 and a small ε₂.", "From 0.3 eV, the lowest energy that is looked at, to 0.85 eV, ε₁ is negative for one polarisation and positive for another. But to count as hyperbolic it has to be larger in size than ε₂ in both, and no such range is 0.05 eV wide. Within that stretch it comes nearest at 0.67 eV, where ε is −2.6 + 3.2i across c and 2.5 + 3.0i along c.", "The remaining notes are on the crystal's structure and ground state.", "The magnetic order is undecided, since the lowest states are too close to rank with confidence.", "r²SCAN puts ytterbium's filled 4f states too high, which often closes a gap, and then makes its magnetic order unreliable. In that functional the crystal's electrons nearly fill whole bands, so the real one may well be a semiconductor.", "Spin–orbit coupling takes the ground state's density of states at the Fermi level from 0.40 to 0.64 per eV per atom. So large a change may come from a sharp peak, and is then unreliable.", "Spin–orbit coupling takes the ground state's largest spin moment from 0.18 to 0.12 μB.", "Its moment on Yb probably comes from its 4f states lying too high, since divalent Yb has none."]}, "run_times": {"this_property": ["r²SCAN+rVV10 single point with independent-particle optics (8 atoms, 960 k-points, 46 empty bands, k·p interpolation between the k-points, spin-polarised): 7.5 min on 16 vCPUs (Intel Xeon)."]}}